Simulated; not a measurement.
{"material": "amorphous Ge₄₁Te₃₃S₂₆", "family": "selector and phase-change alloys", "design": {"base": "Ge", "second": "Te", "second_percent": 33, "third": "S", "third_percent": 26, "fourth": null, "fourth_percent": 0}, "nominal_atomic_percent": {"Ge": 41.0, "S": 26.0, "Te": 33.0}, "method": "One cell of this glass, which learned potentials quenched from the melt and DFT then relaxed. One cell's values scatter about the glass's. The melts were cooled under a load, which was chosen to bring six trial glasses near their measured densities. So fast a quench leaves more disorder than a real glass has, and the composition may really crystallise or unmix. VASP then calculated the cells in r²SCAN+rVV10 at one k-point, without spin. A cell counts as relaxed if no force is over 0.15 eV/Å. A learned potential proposes how the ions follow a strain or a field, and directions in which it slides are pinned. That can leave one cell's modulus a fifth too high. The moduli are Voigt's averages, an upper bound. Neighbours are counted within 0.4 Å of the sum of their covalent radii but not across four-membered rings, and their means are over the atoms. The mean bond length averages each kind of bond's median. The formation energy is from the elements' crystals and molecules, whose runs had their own cutoff and k-meshes, with no correction. The electrons' responses are plain r²SCAN's. The spectrum is of independent electrons on a finer mesh, with the empty bands raised by HSE06's shift. Tauc's line is fitted where α is 100,000 to 400,000 per cm. The index is at 1550 nm, from that spectrum alone. The index leaves out the defects' absorption, below the Tauc gap or under 0.25 eV in r²SCAN. A nearly gapless cell's index can be a fifth from the others'.", "check_against_measurements": {"summary": "Against measurements on chalcogenide films and glasses, this method's mean error, and its root-mean-square error in a change, were: density 3% low and 4% (32 cases, and 1 with no value); Young's modulus 14% low and 20% (32 cases); index 7% high and 11% (18 cases); dielectric constant κ 4% high and 24% (8 cases, and 2 with no value); Tauc gap 22% low and 29% (27 cases). Over amorphous materials of all sorts, they were 1% high and 2% for 50 bond lengths, and 1% high and 13% for 53 coordination numbers. Between like materials the Tauc gap did no better than predicting no change. There were too few cases to judge dielectric constant κ. No formation energy or thermal conductivity was compared.", "properties": {"density": {"bar": "met", "least_change_taken_as_resolved": "10%"}, "Young's modulus": {"bar": "missed, with an error in a change of 20%, against a bar of 13% and 44% for predicting no change", "least_change_taken_as_resolved": "22%"}, "refractive index": {"bar": "missed, with an error in a change of 11%, against a bar of 3.5% and 22% for predicting no change", "least_change_taken_as_resolved": "13%"}, "mean bond length": {"bar": "missed, with an error in a change of 2.7% among films, against a bar of 2% and 22% for predicting no change", "least_change_taken_as_resolved": "4%"}, "mean coordination number": {"bar": "missed, with an error in a change of 13% (15% among films), against a bar of 10% and 69% for predicting no change", "least_change_taken_as_resolved": "17%"}}, "failed": {"Tauc gap, between like materials": "an error in a change of 29%, against a bar of 9% and 24% for predicting no change"}}, "atoms_in_the_cell": {"Ge": 41, "S": 26, "Te": 33}, "density_g_per_cm3": 4.61, "youngs_modulus_gpa": 28.21, "mean_coordination": 2.72, "mean_bond_length_angstrom": 2.496, "formation_energy_ev_per_atom": -0.074, "static_dielectric_constant": 17.355, "refractive_index": 3.41, "tauc_gap_ev": 0.806, "bulk_modulus_gpa": 19.081, "shear_modulus_gpa": 11.252, "electronic_dielectric_constant": 10.344, "hse06_gap_between_levels_at_gamma_ev": 1.15, "failures": [], "structure_from_the_learned_potential": {"cubic_cell_side_angstrom": 14.237, "positions_angstrom": {"Ge": [[1.7, 0.607, 0.205], [12.476, 3.231, 7.722], [9.381, 7.512, 12.299], [8.159, 3.101, 0.794], [0.037, 1.374, 7.772], [2.795, 13.47, 9.125], [10.897, 8.602, 5.946], [6.872, 5.198, 1.158], [14.018, 7.759, 3.387], [5.621, 7.025, 10.253], [3.642, 4.732, 6.159], [2.638, 0.624, 4.429], [13.644, 11.692, 8.798], [4.242, 12.931, 5.493], [13.304, 11.169, 2.188], [7.618, 11.485, 11.391], [3.551, 2.855, 11.627], [7.539, 3.992, 10.261], [0.398, 3.613, 12.806], [0.114, 5.877, 5.975], [2.439, 9.696, 8.03], [13.028, 1.469, 4.353], [2.417, 11.667, 1.834], [7.958, 11.871, 5.918], [8.579, 11.159, 13.799], [10.541, 9.95, 10.35], [6.765, 7.671, 0.557], [10.873, 9.023, 1.723], [10.517, 14.21, 9.128], [6.578, 11.087, 2.763], [9.548, 1.613, 5.749], [6.718, 2.891, 4.041], [10.967, 6.794, 8.804], [1.738, 7.874, 6.379], [11.632, 1.771, 11.439], [11.577, 0.354, 0.675], [9.437, 0.826, 12.593], [4.511, 4.778, 12.897], [4.774, 4.599, 8.348], [14.176, 3.848, 1.883], [11.248, 4.68, 13.492]], "S": [[9.738, 6.249, 14.073], [7.413, 8.525, 12.771], [7.854, 12.602, 3.767], [9.426, 13.579, 0.078], [6.782, 5.566, 8.461], [1.524, 3.512, 10.876], [0.618, 12.364, 3.18], [3.596, 5.976, 9.627], [10.1, 6.506, 6.808], [9.2, 6.589, 10.262], [7.335, 1.629, 2.299], [0.679, 9.216, 4.846], [0.582, 1.861, 3.076], [4.823, 4.331, 0.831], [13.243, 1.887, 13.152], [7.207, 1.929, 5.965], [1.758, 3.475, 0.338], [6.528, 5.276, 12.015], [10.686, 3.869, 11.53], [13.472, 0.11, 6.103], [11.009, 8.985, 12.314], [11.726, 8.921, 8.767], [11.395, 10.751, 3.226], [1.546, 4.331, 6.837], [7.681, 2.214, 13.044], [8.417, 10.123, 9.76]], "Te": [[4.456, 10.595, 4.189], [2.651, 1.484, 7.63], [7.941, 8.752, 2.654], [13.201, 5.413, 9.013], [1.132, 12.214, 13.403], [6.137, 11.895, 0.361], [5.028, 10.993, 11.021], [5.274, 2.382, 9.671], [4.026, 3.059, 4.087], [11.286, 14.132, 3.299], [14.175, 8.951, 1.106], [1.099, 10.078, 10.206], [11.455, 7.053, 3.526], [3.692, 14.142, 1.99], [3.356, 7.148, 12.66], [8.126, 14.029, 10.469], [5.01, 9.527, 8.603], [12.204, 3.823, 5.166], [3.672, 0.487, 12.517], [2.041, 12.027, 6.824], [4.215, 8.148, 0.827], [11.741, 12.138, 10.709], [1.371, 5.712, 3.332], [12.72, 12.104, 14.075], [13.505, 5.909, 13.252], [10.713, 3.268, 1.38], [0.227, 14.083, 9.91], [10.12, 13.14, 6.642], [7.315, 5.405, 3.734], [9.938, 2.78, 8.245], [6.083, 12.933, 7.369], [4.182, 7.21, 5.54], [8.218, 9.299, 6.125]]}}, "structure_relaxed_by_dft": {"cubic_cell_side_angstrom": 14.243, "positions_angstrom": {"Ge": [[1.705, 0.455, 0.086], [12.468, 3.228, 7.771], [9.406, 7.529, 12.304], [8.119, 3.115, 0.75], [0.085, 1.401, 7.818], [2.846, 13.428, 9.193], [10.935, 8.569, 5.903], [6.856, 5.221, 1.119], [13.954, 7.744, 3.393], [5.53, 7.187, 10.17], [3.629, 4.709, 6.158], [2.578, 0.664, 4.387], [13.7, 11.729, 8.71], [4.316, 13.017, 5.555], [13.273, 11.207, 2.176], [7.578, 11.427, 11.347], [3.578, 2.863, 11.685], [7.538, 4.118, 10.382], [0.423, 3.656, 12.781], [0.075, 5.865, 5.985], [2.423, 9.688, 7.956], [13.066, 1.458, 4.372], [2.434, 11.594, 1.927], [7.989, 11.865, 5.963], [8.428, 10.83, 13.727], [10.556, 9.984, 10.298], [6.71, 7.695, 0.617], [10.899, 9.029, 1.695], [10.496, 0.007, 9.148], [6.568, 11.115, 2.785], [9.568, 1.607, 5.769], [6.736, 2.878, 4.045], [10.979, 6.812, 8.8], [1.692, 7.844, 6.404], [11.624, 1.854, 11.344], [11.749, 0.464, 0.769], [9.553, 0.796, 12.632], [4.481, 4.817, 12.956], [4.763, 4.655, 8.366], [14.157, 3.832, 1.835], [11.242, 4.656, 13.502]], "S": [[9.748, 6.267, 14.083], [7.416, 8.556, 12.818], [7.832, 12.634, 3.825], [9.706, 13.6, 0.11], [6.751, 5.666, 8.515], [1.56, 3.479, 10.861], [0.595, 12.393, 3.165], [3.524, 6.054, 9.58], [10.165, 6.45, 6.793], [9.181, 6.668, 10.238], [7.323, 1.639, 2.276], [0.556, 9.193, 4.895], [0.57, 1.836, 3.013], [4.76, 4.41, 0.893], [13.201, 1.991, 13.093], [7.201, 1.881, 5.963], [1.755, 3.426, 0.314], [6.535, 5.294, 12.181], [10.588, 3.914, 11.53], [13.615, 0.118, 6.1], [11.002, 9.046, 12.294], [11.755, 8.928, 8.731], [11.388, 10.747, 3.241], [1.52, 4.267, 6.783], [7.707, 2.105, 13.047], [8.43, 10.11, 9.709]], "Te": [[4.504, 10.625, 4.304], [2.701, 1.51, 7.785], [7.94, 8.792, 2.691], [13.206, 5.431, 9.052], [1.242, 12.033, 13.458], [6.119, 11.901, 0.354], [5.023, 10.906, 10.885], [5.324, 2.465, 9.735], [4.047, 3.033, 4.083], [11.23, 14.226, 3.345], [14.097, 8.961, 1.112], [1.144, 10.109, 10.163], [11.425, 6.972, 3.49], [3.655, 14.104, 1.981], [3.266, 7.158, 12.696], [8.145, 13.98, 10.539], [5.026, 9.457, 8.427], [12.2, 3.775, 5.19], [3.683, 0.414, 12.42], [2.06, 12.045, 6.8], [4.143, 8.193, 0.846], [11.791, 12.164, 10.644], [1.314, 5.725, 3.31], [12.785, 12.158, 14.026], [13.488, 5.929, 13.254], [10.66, 3.243, 1.392], [0.28, 14.06, 9.946], [10.178, 13.075, 6.691], [7.309, 5.39, 3.727], [9.907, 2.811, 8.239], [6.185, 12.971, 7.467], [4.156, 7.206, 5.528], [8.247, 9.286, 6.085]]}}, "run_times": ["melt and quench on a learned NEP in LAMMPS, and an anneal on PET-MAD-S 1.6, 6 runs (100 atoms): 751 to 1,426 s each on 4 vCPUs (AMD EPYC, Intel Xeon).", "r²SCAN+rVV10 relaxation in VASP, 6 runs (100 atoms): 514 to 2,196 s each on 16 vCPUs (AMD EPYC, Intel Xeon).", "r²SCAN response to a field in VASP, 4 runs (100 atoms): 2,437 to 5,167 s each on 16 vCPUs (AMD EPYC).", "r²SCAN+rVV10 force constants in VASP, with no result: 458 s on 16 vCPUs (AMD EPYC).", "r²SCAN+rVV10 elastic constants in VASP, 6 runs (100 atoms): 702 to 1,389 s each on 16 vCPUs (AMD EPYC, Intel Xeon).", "HSE06 levels in VASP, 4 runs (100 atoms): 188 to 269 s each on 16 vCPUs (AMD EPYC).", "r²SCAN optical spectrum in VASP, 4 runs (100 atoms): 478 to 780 s each on 16 vCPUs (AMD EPYC, Intel Xeon).", "r²SCAN+rVV10 force constants in VASP, 3 runs (100 atoms): 603 to 809 s each on 16 vCPUs (AMD EPYC)."]}